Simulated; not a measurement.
{"formula": "ZnBeS2", "space_group": "Pmc2_1", "property": "piezoelectric response", "method": {"name": "r²SCAN, from the Berry phases and stresses of strained cells, the Born charges and the vibrations at Γ, at 0 K", "program": "dft", "known_error": "In our tests of r²SCAN on three crystals like wurtzite, d₃₃ was 2 to 20% from the measured one, and a soft crystal's coefficients, or those whose electrons' and atoms' parts largely cancel, can be much further off."}, "notes": ["The coefficients are the independent ones of one domain, in Voigt's notation, with x along a and y in the plane of a and b. e is for a held strain, and d for a free crystal. Both change sign in the inverted crystal.", "The remaining notes are on the crystal's structure and ground state.", "The gap in r²SCAN is typically 20 to 30% too narrow, by our tests."], "caution": "Some of these results are doubtful; see the notes after them.", "structure": {"cell": {"a": 3.6, "b": 6.298, "c": 5.957}, "sites": [["Zn", "2a", 0, 0.1714, 0], ["Be", "2b", 0.5, 0.34, 0.4966], ["S", "2a", 0, 0.1832, 0.3898], ["S", "2b", 0.5, 0.3544, 0.8529]], "relaxed_in": "r²SCAN", "starting_structure": "a calculated one from the Alexandria database"}, "values": {"largest_longitudinal_e_C_per_m2": 0.06, "largest_longitudinal_d_pC_per_N": 0.5, "largest_shear_d_pC_per_N": 0.9, "size_of_hydrostatic_d_pC_per_N": 0.5, "largest_longitudinal_g_mV_m_per_N": 6.8, "largest_thickness_coupling_k2_percent": 0.0, "largest_shear_thickness_coupling_k2_percent": 0.1, "largest_clamped_film_e31f_C_per_m2": 0.06, "largest_harvesting_figure_GPa": 0.05, "e_C_per_m2": {"e15": -0.02, "e24": -0.04, "e31": -0.06, "e32": -0.06, "e33": -0.01}, "d_pC_per_N": {"d15": -0.6, "d24": -0.9, "d31": -0.3, "d32": -0.3, "d33": 0.1}, "elastic_constants_GPa": {"C11": 150, "C12": 57.6, "C13": 41.1, "C22": 159, "C23": 45.2, "C33": 187, "C44": 42.0, "C55": 40.7, "C66": 45.9}}, "ground_state": {"method": "r²SCAN", "program": "dft", "energy_above_hull_meV_per_atom": 26, "magnetic_order": "none"}, "notes_on_the_results": {"notes": ["The longitudinal e is largest in size along (x, y, z) = (0.00, 0.80, 0.61), at −0.06 C/m². Of that, +0.27 comes from the electrons with the atoms held, and −0.33 from the atoms' shifts.", "A plate's most nearly longitudinal thickness vibration has a coupling k² of under 0.1%, however the plate is cut. A shear thickness vibration's k² is up to 0.1%, with the normal along b. Its motion is along (x, y, z) = (0.00, 0.00, 1.00), with an e of 0.04 C/m² in size and a stiffness at zero field of 42.0 GPa. The static permittivity along that normal is 7.7.", "In a film that its substrate holds in the plane, the transverse coefficient e₃₁,f, which is the charge on its faces for a stretch in the plane, is up to 0.06 C/m² in size, with the film's normal along c. With that normal, e₃₁,f is −0.06 C/m² for any stretch in the plane. Of the −0.06, +0.55 comes from the electrons with the atoms held, and −0.61 from the atoms' shifts, to which the vibration at 191 cm⁻¹ (50% S, 37% Zn and 13% Be, by kinetic energy) gives −0.33. The harvesting figure e₃₁,f²/ε is up to 0.05 GPa, with the normal along c, where the film's relative permittivity is 8.2.", "In size, the largest longitudinal d is 0.5 pC/N, along (x, y, z) = (0.00, 0.83, 0.56). The largest voltage coefficient g of a plate with electrodes on its faces, which is d over the free crystal's permittivity, both along its normal, is 6.8 mV m/N, along (x, y, z) = (0.00, 0.83, 0.56). The largest shear coefficient of any cut is 0.9 pC/N in size, with the field along b, and the shear in a plane that contains the field. The hydrostatic coefficient, which is the polarisation that an equal pressure on all sides gives, is 0.5 pC/N in size. For a field along the polar axis, in whichever sense gives the larger result, the least of the three principal strain coefficients is −0.1 pC/N. That is no further from zero than its error of 0.8 pC/N, so its sign isn't settled.", "No total e here reaches 0.1 C/m², and two programs' values can differ by 0.02 C/m², so e and the figures that follow from it are rough."]}, "run_times": {"this_property": ["r²SCAN DFPT Γ-point phonons, permittivity and Born charges with their ground state (8 atoms, 72 k-points, further k-points of its own for the field's response): 22 s on 16 vCPUs (Intel Xeon).", "r²SCAN single point with Berry-phase polarisation, 7 runs (8 atoms, 140 k-points): 7 to 15 s each on 4 vCPUs, summing to 80 s.", "Together these used 11 vCPU-minutes."]}}